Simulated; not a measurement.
{"property": "core-level binding energies and their shifts (XPS)", "surface": "amorphous Al₂O₃ with 7.2 OH per nm²", "species": "Ru(C6H6)(chd) ((benzene)(1,3-cyclohexadiene)ruthenium), adsorbed whole. No atom of it is within bonding distance of the surface, and it has no ordinary hydrogen bond.", "structure_from": "r²SCAN+rVV10 in our DFT code relaxed it, after a search with a learned potential. It's the lowest structure found in which the adsorbate stays whole, and its reactions, which may lead lower, weren't searched for. In that functional it lies at -0.99 eV from the clean slab and the free adsorbate.", "series": ["Core levels after adsorption of compounds of Ru on amorphous Al₂O₃ with 7.2 OH per nm², changing the ligands", "Core levels after adsorption of Ru(C6H6)(chd) on hydroxylated amorphous oxides, changing the oxide"], "slab": "The slab was cut from a glass that the learned potential PET-MAD-S 1.6 quenched from the melt, and that r²SCAN+rVV10 relaxed to zero stress. Its lower part is held, and carries three split water molecules. That potential placed the water, and annealed the slab, and r²SCAN+rVV10 then chose among several forms. Here its cell has 36 Al, 61 O, 28 H, Ru and 12 C in all, on 1.11 nm², which makes 0.90 of the added species per nm². This is one patch of 1.1 nm² of one glass, whose sites differ from each other and from other patches'. The clean face is metastable, as a rearranged form of a slab of 111 atoms lies about 1.0 eV lower in r²SCAN+rVV10.", "definition": "A binding energy is the energy that takes one electron out of that atom's core shell, with the other electrons relaxed and the nuclei held, as in the main line of an X-ray photoelectron spectrum (XPS). It counts from the clean face's vacuum level, with the substrate's own lines held where they are on the clean face, as spectra are aligned in practice. A measured spectrum counts from the sample's Fermi level, and so lies several eV lower, so it's the distances between the lines here, the substrate's included, that compare with one. A shift is this line less the other, so that a positive one is a higher binding energy. Its initial-state part is the change in the depth of the shell's Kohn–Sham level without a hole, and its final-state part is the rest, which is negative where the hole is better screened. Satellites, multiplets and vibrations are left out.", "method": "Plane-wave PAW DFT in VASP 6.6.1, in r²SCAN, HSE06 and PBEsol, all on that one structure, with a cutoff of 450 eV, real-space projectors, Gaussian smearing of 0.05 eV, the Γ point, and the Coulomb kernel cut off across the vacuum. The PAW files are Al_GW, O, H, Ru and C. Each energy is the difference of two self-consistent total energies, with and without the hole (ΔSCF). The hole is spherical and has no spin, and the rest of the core is frozen. The runs have no spin. The electron leaves the slab. Our own classical correction turns the thin slab, with a hole in every cell, into a thick solid with one hole. It treats the hole as a charge in a layered dielectric (after Komsa and Pasquarello, Phys. Rev. Lett. 110, 095505, 2013), whose permittivity is the slab's own answer to a field in r²SCAN. With a hole the bands' fillings are held, with few or no empty bands, so VASP's warnings of too few bands and of their order are expected. The energy is minimised until a step gains under 3 meV, or for at most 16 steps (twice, if those still gain over 30), in PBEsol from the ground state's orbitals, and then in each other functional from the last one's. That aims at the state which grows out of the ground state, though where the hole pulls an empty level down, electrons can drift into it. Charges are Bader's, from critic2, and count the hole's own. They're only a rough guide to a shift, since a hole makes its atom's basin swell, and the border between two atoms of one element moves easily. So a species' gain of Bader electrons overstates what the hole draws from the slab, most of all where its atom is bonded to the surface. A bond here is a distance within about 0.4 Å of the sum of two covalent radii.", "scale": "The calculation gives only differences, so each functional is made to match one measured line of each element, which no shift depends on: Ru 3d5/2 at 280 eV from the Fermi level in ruthenium (as given by the X-Ray Data Booklet), with HSE06 made to match r²SCAN on RuCp2 gas instead; C 1s at 290.84 eV in CH4 gas (as given by Wang and Chong, 2025); Al 2p3/2 at 72.7 eV from the Fermi level in aluminium (as given by Preobrajenski et al., 2021), with HSE06 made to match r²SCAN on AlCl3 gas instead; O 1s at 539.9 eV in H2O gas (as given by Ozaki et al., 2016). ", "known_errors": "Our lab check was on OH, water and small molecules on oxides, half of them on TiO₂. r²SCAN missed 14 measured shifts between two lines of one element in one sample by 0.30 eV on average, or 11% of their mean size (HSE06 by 0.31 eV and PBEsol by 0.29 eV), and by 1.1 at most, and had the right sign in 14 of the 14 of 0.2 eV or more. It missed 4 distances between lines of unlike elements by 0.34 eV on average, or 0.16% (HSE06 by 0.26 eV and PBEsol by 0.53 eV), and by 0.5 at most. That met our own marks. It had no case like this one, with such a species on this sort of substrate, so these values' errors may be larger. A transition metal's own line in a compound is less sure: r²SCAN missed 6 measured shifts of Ti, Cr, Fe and Co between gases by 0.45 eV on average, or 18% (HSE06 by 0.30 eV). The scale of Ru and Al is set in a metallic crystal, and carries over to other materials less well. On such scales r²SCAN's binding energies of gases were off from measurements by -0.1 to +0.1 eV for Sn, -1.2 to -0.3 eV for Ti, -1.1 to -0.3 eV for Cr, +0.3 to +0.4 eV for Fe and +0.2 to +0.9 eV for Co (at most 0.3%), and no other element was tested. A distance between such a line and another element's has that error too, and shifts between like compounds should be surer. On the molecules by which we chose the PAW files, r²SCAN's shifts differed on average from those of all-electron PySCF, whose whole core relaxes, by 0.34 eV for Ru (5%; 3 molecules; 0.07 eV in the final-state part alone), 0.05 eV for C (1%; 10 molecules; 0.03 eV in the final-state part alone), 0.15 eV for Al (6%; 6 molecules; 0.09 eV in the final-state part alone) and 0.03 eV for O (2%; 8 molecules; 0.05 eV in the final-state part alone). In tests on a few insulators and semiconductors, a line moved by 0.03 eV on average and 0.16 at most with the holes twice as far apart, at the same coverage (21 holes, in PBEsol); by 0.03 eV on average and 0.10 at most with a thicker slab (9 holes, in PBEsol); by 0.01 eV on average and 0.08 at most with a finer k-mesh (15 holes, in PBEsol); by 0.03 eV on average and 0.13 at most with a cutoff of 600 eV and exact projectors (9 holes, in r²SCAN). Between our thin slabs of one compound, the distance of the substrate's own lines from each other varies by up to about 0.4 eV (0.7 in SrTiO₃). No shift of a surface species from a free molecule was checked against measurements, and such a one also has the error of the face's vacuum level. The lines are for this coverage, and include the field of the species in the other cells. In three PBEsol tests outside metals, a quarter of the coverage moved a line by 0.14 to 0.37 eV, or 14 to 27% of the species' change to the vacuum level. A line also depends on its structure: bonds 0.02 Å shorter moved one molecule's Hf 4f by 0.22 eV.", "substrate": {"about": "Its own lines are of a hole on one atom near the clean slab's middle, which is only 5 Å under its outermost atoms, moved by their initial-state shifts to the mean of that element's atoms there.", "binding_energy_eV": {"Al 2p3/2": {"r²SCAN": 79.2, "HSE06": 79.16, "PBEsol": 78.93}, "O 1s": {"r²SCAN": 536.03, "HSE06": 535.99, "PBEsol": 536.04}}, "standard_deviation_of_those_atoms'_levels_in_r²SCAN_eV": {"Al": 0.38, "O": 0.44}, "electronic_permittivity_in_the_slab's_middle_in_r²SCAN": 2.8, "change_of_the_vacuum_level_from_the_clean_face's_in_r²SCAN_eV": -0.2}, "lines": [{"line": "Ru 3d5/2", "atom": "Ru1", "which_is": "Ru in Ru(C6H6)(chd) (which has no bond to the surface), bonded to 10 C", "atoms_like_it_with_itself": 1, "bond_lengths_ang": {"C": "2.12 to 2.25"}, "height_over_the_clean_face's_outermost_heavy_atom_ang": 1.5, "binding_energy_eV": {"r²SCAN": 284.83, "HSE06": 284.74, "PBEsol": 284.75}, "shifts": [{"from": "free Ru(C6H6)(chd)'s Ru bonded to 10 C", "eV": {"r²SCAN": -0.52, "HSE06": -0.52, "PBEsol": -0.58}, "initial-state_part_in_r²SCAN_eV": 0.2, "final-state_part_in_r²SCAN_eV": -0.72}], "in_r²SCAN": {"bader_charge_without_and_with_the_hole_e": [0.6, 0.32], "species'_gain_of_bader_electrons_with_the_hole": 0.07, "correction_for_the_hole's_images_already_included_eV": 3.2}}, {"line": "C 1s", "atom": "C2", "which_is": "C in Ru(C6H6)(chd) (which has no bond to the surface), bonded to H, 2 C and Ru", "atoms_like_it_with_itself": 4, "bond_lengths_ang": {"H": [1.09], "C": [1.44, 1.52], "Ru": [2.15]}, "height_over_the_clean_face's_outermost_heavy_atom_ang": 0.3, "binding_energy_eV": {"r²SCAN": 288.59, "HSE06": 288.59, "PBEsol": 288.75}, "shifts": [{"from": "free Ru(C6H6)(chd)'s C bonded to H, 2 C and Ru (the one at 289.13 eV in r²SCAN, 1.43, 1.52 and 2.16 Å from its heavy neighbours)", "eV": {"r²SCAN": -0.53, "HSE06": -0.53, "PBEsol": -0.61}, "initial-state_part_in_r²SCAN_eV": 0.27, "final-state_part_in_r²SCAN_eV": -0.8}], "in_r²SCAN": {"bader_charge_without_and_with_the_hole_e": [-0.1, -1.13], "species'_gain_of_bader_electrons_with_the_hole": 0.07, "range_of_the_like_atoms'_initial-state_shifts_from_this_one_eV": [-0.09, 0.39], "correction_for_the_hole's_images_already_included_eV": 3.14}}, {"line": "C 1s", "atom": "C3", "which_is": "C in Ru(C6H6)(chd) (which has no bond to the surface), bonded to H, 2 C and Ru", "atoms_like_it_with_itself": 6, "bond_lengths_ang": {"H": [1.08], "C": [1.41, 1.42], "Ru": [2.25]}, "height_over_the_clean_face's_outermost_heavy_atom_ang": 2.0, "binding_energy_eV": {"r²SCAN": 289.82, "HSE06": 289.94, "PBEsol": 289.82}, "shifts": [{"from": "free Ru(C6H6)(chd)'s C bonded to H, 2 C and Ru (the mean of 6 such atoms, at 290.33 eV in r²SCAN, which lie from 290.23 to 290.40)", "eV": {"r²SCAN": -0.51, "HSE06": -0.51, "PBEsol": -0.59}, "initial-state_part_in_r²SCAN_eV": 0.15, "final-state_part_in_r²SCAN_eV": -0.66}], "in_r²SCAN": {"bader_charge_without_and_with_the_hole_e": [-0.12, -1.26], "species'_gain_of_bader_electrons_with_the_hole": 0.06, "range_of_the_like_atoms'_initial-state_shifts_from_this_one_eV": [-0.09, 0.1], "correction_for_the_hole's_images_already_included_eV": 3.23}}, {"line": "C 1s", "atom": "C4", "which_is": "C in Ru(C6H6)(chd) (which has no bond to the surface), bonded to 2 H and 2 C", "atoms_like_it_with_itself": 2, "bond_lengths_ang": {"H": [1.09, 1.1], "C": [1.52, 1.53]}, "height_over_the_clean_face's_outermost_heavy_atom_ang": 2.4, "binding_energy_eV": {"r²SCAN": 289.29, "HSE06": 289.28, "PBEsol": 289.33}, "shifts": [{"from": "free Ru(C6H6)(chd)'s C bonded to 2 H and 2 C", "eV": {"r²SCAN": -0.45, "HSE06": -0.43, "PBEsol": -0.52}, "initial-state_part_in_r²SCAN_eV": 0.21, "final-state_part_in_r²SCAN_eV": -0.66}], "in_r²SCAN": {"bader_charge_without_and_with_the_hole_e": [0.07, -1.06], "species'_gain_of_bader_electrons_with_the_hole": 0.06, "range_of_the_like_atoms'_initial-state_shifts_from_this_one_eV": [0.0, 0.17], "correction_for_the_hole's_images_already_included_eV": 3.27}}], "agreement_of_the_functionals": {"shifts_whose_sign_they_agree_on": 4, "shifts_whose_sign_they_disagree_on": 0, "their_mean_span": "0.08 eV, or 15% of the shifts' mean size"}, "structure": {"about": "In Å, with z along the outward normal. The atoms with lines are numbered, and the rest of the species and the slab's nearest atoms follow.", "cell_ang": [[10.363, 0.0, 0.0], [-0.074, 10.699, 0.0], [0.0, 0.0, 26.0]], "atoms": ["Ru1 0.00 0.00 0.00", "C2 1.14 -1.37 -1.21", "C3 -1.45 1.64 0.53", "C4 1.18 -2.73 0.88", "C -0.87 1.94 -0.72", "C 0.54 1.96 -0.86", "C 1.38 1.73 0.26", "C 0.81 1.42 1.51", "C -0.61 1.35 1.64", "H -2.52 1.58 0.63", "H -1.51 2.11 -1.58", "H 0.98 2.11 -1.84", "H 2.45 1.73 0.15", "H 1.44 1.19 2.36", "H -1.05 1.05 2.58", "C 1.96 -2.32 -0.37", "C -0.27 -1.58 -1.39", "C -0.97 -1.89 -0.19", "C -0.13 -1.95 0.96", "H 0.96 -3.80 0.86", "H 1.76 -2.55 1.78", "H 2.89 -1.82 -0.07", "H 2.25 -3.21 -0.95", "H 1.66 -0.92 -2.06", "H -0.80 -1.41 -2.33", "H -2.05 -1.94 -0.17", "H -0.63 -1.99 1.92", "H -6.44 -0.94 -1.72", "H -2.52 0.02 -1.26", "O 2.04 -0.76 -4.33", "H 0.83 -3.18 -2.93", "O -3.43 -0.23 -1.43", "O -0.40 1.06 -4.01", "O 0.46 3.88 -3.93", "H -1.78 0.57 -4.13", "O 3.01 2.04 -3.87", "O -5.84 -1.11 -2.46", "O -2.48 2.83 -4.26", "O 0.09 -4.82 -2.09", "O 0.87 -3.36 -3.88", "Al -0.77 2.68 -4.50", "H 0.08 -5.59 -1.51", "H 5.96 -3.70 -1.20", "O -0.73 -1.24 -5.48", "Al 2.28 -2.45 -4.74", "Al 2.10 3.46 -4.47", "Al 0.46 -0.08 -4.99", "O -2.73 0.23 -4.42", "Al -2.65 -1.47 -5.08", "O 3.64 -3.39 -4.01", "O 5.51 -3.95 -2.01"]}, "run_times": ["the ground state of a slab in VASP, in PBEsol and then r²SCAN and then HSE06, with its answer to a field (138 atoms): 1,192 s on 16 vCPUs (AMD EPYC).", "a core hole of a slab in VASP, in PBEsol and then r²SCAN and then HSE06, 4 runs (138 atoms): 542 to 650 s each on 16 vCPUs (Intel Xeon)."]}